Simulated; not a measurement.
{"formula": "Al2CTe", "space_group": "I-42d", "property": "vacancy", "of": {"defect": "Te vacancy", "charge": 0}, "method": {"name": "r²SCAN supercell, relaxed in a fixed cell", "program": "dft", "known_error": "In 25 pure metals the vacancy's energy was 0.3 eV from the measured one on average and up to 1.1 eV off, and five vacancies other than O's in compounds with a gap were 0.2 to 1.1 eV too low; no alloy or metallic compound was checked, and of magnetic compounds only two oxides, whose O vacancies were 0.3 and 0.9 eV too high."}, "notes": ["It is in a supercell of 64 atoms that repeats every 10.9 Å.", "In the compound the chemical potential of Te is at most its element's, and wherever it is lower, the vacancy costs less by as much.", "Only the neutral defect was calculated, though in a crystal with a gap a charged one may cost less.", "The values leave out spin–orbit coupling.", "The remaining notes are on the crystal's structure and ground state.", "With spin–orbit coupling a gap in r²SCAN is usually too narrow, so it needn't be nearer the real one than the gap without."], "caution": "Some of these results are doubtful; see the notes after them.", "values": {"formation_energy_with_its_atom_put_in_its_element_eV": 3.33, "element_as": "trigonal Te (space group P3_121)", "change_of_net_moment_muB": 0.0}, "structure": {"cell": {"a": 5.453, "c": 10.042}, "sites": [["Al", "8d", 0.1352, 0.25, 0.125], ["C", "4a", 0, 0, 0], ["Te", "4b", 0, 0, 0.5]], "relaxed_in": "r²SCAN", "starting_structure": "a calculated one from the Alexandria database"}, "ground_state": {"method": "r²SCAN", "program": "dft", "energy_above_hull_meV_per_atom": 103, "magnetic_order": "none"}, "notes_on_the_results": {"notes": ["With no atom moved, it would take 3.41 eV in a run without spin, and perhaps far less with spin.", "Relaxing moves the nearest atoms: 4 Al by 0.08 Å inwards.", "The crystal's gap in r²SCAN is 1.08 eV, and the vacancy leaves 2.0 electrons in levels about 0.2 eV under the conduction band. In so small a cell, the vacancy's energy can lie 0.5 eV from a lone one's.", "A learned potential (PET-OMat) gave DFT its first guess. It also pushed the atoms around this vacancy to look for other minima, and the lowest that it reached in that way led DFT to the same energy as another starting structure.", "The remaining notes are on the crystal's structure and ground state.", "Without spin–orbit coupling, a narrow gap in r²SCAN of a compound of Sb, Te, Hg or Tl can be too wide as well as too narrow."]}, "run_times": {"this_property": ["The learned potential PET-OMat, relaxations of a supercell with a vacancy (63 atoms, 1 defect position): 38 s on 16 vCPUs (AMD EPYC).", "r²SCAN relaxation in a fixed cell, 3 runs (9 k-points): from 19 s (63 atoms, 7 steps) to 44 s (63 atoms, 5 steps) on 16 vCPUs, summing to 82 s.", "r²SCAN single point, 6 runs (63 atoms): from 7 s (16 k-points) to 42 s (9 k-points, spin-polarised) on 16 vCPUs, summing to 2.4 min.", "r²SCAN single point, 2 runs (8 atoms): 3 s (72 k-points) and 5 s (128 k-points) on 4 vCPUs (Intel Xeon 6975P-C).", "Together these used 71 vCPU-minutes.", "Its runs, timed or not, include those on the perfect crystal, but not any shared ones behind its element's energy."]}}